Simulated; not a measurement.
{"step": "CH3CHOH* → CH3CHO* + H*", "face": "Mo(110)", "about": "Part of a network of reactions for the thermal atomic layer deposition of Mo on itself. The slab was cut from the crystal at rev-vdW-DF2's lattice (a = 3.149 Å), and is 6.7 Å thick, with its lowest 50% of atoms held. In rev-vdW-DF2's tests of this slab with Cl, CO and an adatom, a finer k-mesh than the energies' moved an energy of adsorption by up to 0.03 eV (1.5%), a wider cell (where the site was the same) by 0.02 eV (0.8%), and more held layers by 0.02 eV (0.9%), where the percentages are of those energies' mean size. ", "method": "Plane-wave PAW DFT in our DFT code. rev-vdW-DF2 made the structures and vibrations, from starts that learned potentials proposed, and r²SCAN+rVV10, optB88-vdW and RPBE are single points on those structures. optB88-vdW is close kin to rev-vdW-DF2, so their agreement shows little, and RPBE has no dispersion, so it binds large fragments too weakly. A star marks what is adsorbed. Each fragment is alone in its cell on a clean face, where a film that grows is crowded and rough. Energies are electronic, with no zero-point energy unless they say so. The slab is Mo64, with its lowest 32 atoms held, in a cell of 1.12 nm² by 25 Å, with a dipole correction. Its k-mesh is 2×2 shifted for structures and 3×3 for energies, which are extrapolated from a Gaussian smearing of 0.2 eV. Each energy had a search for lower electronic states. rev-vdW-DF2's also tested for a magnet, and the other methods have spin only where it found one. Wavenumbers are with the slab held still, so by the reduced mass the stretch of a bond to one of its atoms is too low, by up to about half where that atom is much the lighter. Reactants and products are each at their lowest found, and apart, from runs that aren't among those timed here. Atoms count as bonded within 1.22 times the sum of their covalent radii plus 0.1 Å, and hollows of different stacking aren't told apart.", "search": "The learned potential PET-MAD began 18 scans and 40 guesses with the bonds half made, and refined the lowest, which it also tried at 24 other places. Another learned potential climbed from 32 copies of the lowest tops. DFT tried 4 of the lowest paths, and a lower one may exist. Moves between sites and conformers are taken to be faster than the step. One calculator jumped between all these structures, which is the likely cause of any warning on its trajectory's energy.", "known_errors": ["Against 15 barriers of small molecules on Ru, Rh, Ir and NiAl, derived from measurements (three are those of functionals that match molecular beams, one of them RPBE), the mean absolute error was 0.41 eV (46% of the mean size) in rev-vdW-DF2, 0.50 (55%) in r²SCAN+rVV10, 0.35 (39%) in optB88-vdW and 0.16 (18%) in RPBE. On average rev-vdW-DF2 put the 7 from the gas 0.56 eV (77%) too low, the 5 splittings on the surface 0.29 eV (31%) too low and the 3 recombinations 0.28 eV (22%) too high. In rev-vdW-DF2, 29 differences between them of over 0.2 eV (0.87 on average) were 58% off, and 86% had the right sign. So rev-vdW-DF2 missed our pass mark (0.2 eV and 25%, with differences under 50% off and 85% right in sign). RPBE met it. Trends between faces are barely tested. No measured case had a halogen, a precursor or a large ligand, or was on Mo or a silicide.", "A random 162 steps were searched again on PET-MAD alone, about three times as hard and from another seed. In rev-vdW-DF2 its top was over 0.1 eV lower (about 14% of a typical barrier) in 24, and that much higher in 11. Only 10 of the lower ones were converged saddles that lead to the products, and those were at most 0.5 eV lower.", "As a test of the program alone, VASP made r²SCAN+rVV10 single points on the same structures for 1099 steps of smaller fragments without spin. Its barriers differed from our DFT code's by a mean 0.004 eV (0.6% of their mean size), and by at most 0.03."], "outcome": "The top is a saddle that was converged on DFT's forces, with a negative curvature along its mode. DFT relaxations from its two sides gave the structures before and after it. Those could stop at 0.05 eV/Å, so either may be a shelf and no true minimum.", "top_above_the_reactants_eV": {"rev-vdW-DF2": 0.54, "r²SCAN+rVV10": 0.59, "optB88-vdW": 0.64, "RPBE": 0.67, "range": "0.13 eV, 21% of their mean size (0.10 eV without RPBE)"}, "reaction_energy_eV": {"rev-vdW-DF2": -1.27, "r²SCAN+rVV10": -1.38, "optB88-vdW": -1.25, "RPBE": -1.15, "range": "0.23 eV, 18% of their mean size (0.13 eV without RPBE)", "signs": "agree"}, "rates": {"about": "By transition-state theory, at kT/h over the highest in free energy of the top and the two sides, with no tunnelling, diffusion or count of equivalent paths. Where two fragments meet, a constant is per site, and is to be multiplied by both coverages. The adsorbate's atoms vibrate harmonically on a rigid slab, with imaginary modes and those under 50 cm⁻¹ raised to that, which understates the entropy of what is loosely bound.", "°C": [200, 300, 400], "forward": {"rev-vdW-DF2_zero_point_change_to_the_top_eV": -0.22, "rev-vdW-DF2_prefactor_over_the_top_at_300_°C_per_s": "3.3e+12", "log10_rate_constant_per_s": {"rev-vdW-DF2": [9.0, 9.6, 10.1], "r²SCAN+rVV10": [8.5, 9.3, 9.8], "optB88-vdW": [8.0, 8.8, 9.4], "RPBE": [7.6, 8.5, 9.2], "range": [1.4, 1.1, 0.9], "range_without_RPBE": [1.0, 0.8, 0.7]}}, "backward": {"rev-vdW-DF2_zero_point_change_to_the_top_eV": -0.07, "rev-vdW-DF2_prefactor_over_the_top_at_300_°C_per_s": "6.4e+12", "log10_rate_constant_per_s": {"rev-vdW-DF2": [-5.8, -2.5, -0.2], "r²SCAN+rVV10": [-7.4, -3.9, -1.4], "optB88-vdW": [-6.6, -3.2, -0.8], "RPBE": [-5.9, -2.6, -0.2], "range": [1.6, 1.4, 1.2], "range_without_RPBE": [1.6, 1.4, 1.2]}}}, "in_rev-vdW-DF2": {"apart": {"CH3CHOH*": "C to 2 Mo; H to 1 Mo; O to 1 Mo", "CH3CHO*": "C to 3 Mo; H to 1 Mo; O to 2 Mo", "H*": "H to 3 Mo"}, "along_the_path": {"before": {"eV_against_the_top_on_the_structures_mesh": -0.47, "parting_O7–H8_Å": 0.98, "bonded": "C to 1 Mo; H to 1 Mo; C to 2 Mo; O to 1 Mo"}, "top": {"eV_against_the_top_on_the_structures_mesh": 0.0, "parting_O7–H8_Å": 1.31, "bonded": "C to 1 Mo; H to 1 Mo; C to 3 Mo; O to 1 Mo; H to 2 Mo"}, "after": {"eV_against_the_top_on_the_structures_mesh": -1.81, "parting_O7–H8_Å": 2.59, "bonded": "C to 1 Mo; H to 1 Mo (×2); C to 3 Mo; O to 2 Mo; H to 3 Mo"}}, "at_the_top": {"bonds_to_the_slab_Å": {"C1–Mo(s)": [2.54], "H4–Mo(s)": [2.06], "C5–Mo(s)": [2.29, 2.47, 2.66], "O7–Mo(s)": [2.18], "H8–Mo(s)": [1.99, 2.13]}, "own_bonds_Å": {"C1–H2": 1.1, "C1–H3": 1.1, "C1–H4": 1.17, "C1–C5": 1.5, "C5–H6": 1.14, "C5–O7": 1.41}, "bader_charge_e": -0.76, "bader_charges_e": {"C1": -0.04, "H2": 0.07, "H3": 0.04, "H4": -0.05, "C5": 0.13, "H6": -0.01, "O7": -0.97, "H8": 0.08}, "work_function_eV": {"clean": 4.84, "with_it": 4.48}, "d_band_centre_of_the_bonded_atoms_when_clean_eV": -0.21, "largest_move_of_a_slab_atom_Å": 0.1, "wavenumbers_cm-1": "1345i 114 130 205 249 272 330 418 485 713 839 932 1024 1048 1145 1178 1198 1289 1373 1507 2239 2540 2965 3040", "structure_Å": "C1 0.00 0.00 2.62; H2 0.43 0.69 3.36; H3 -0.75 -0.66 3.08; H4 -0.63 0.72 1.96; C5 1.08 -0.76 1.90; H6 1.06 -1.86 2.17; O7 2.36 -0.24 2.18; H8 3.14 -1.10 1.56; Mo(s) 0.01 0.15 0.09; Mo(s) 0.94 -2.39 0.05; Mo(s) 2.78 0.19 0.09; Mo(s) 3.71 -2.42 -0.02"}}, "run_times": ["a search for a fragment's poses with the learned potential PET-MAD (72 atoms): 450 s on 16 vCPUs (AMD EPYC).", "a search for a step's saddles with the learned potential PET-MAD (72 atoms): 507 s on 16 vCPUs (AMD EPYC).", "rev-vdW-DF2 search for a saddle and its ends in our DFT code, with the learned potential PET-MAD choosing the steps, 2 runs (72 atoms): 753 to 1,269 s each on 16 vCPUs (AMD EPYC).", "rev-vdW-DF2 relaxation of a slab in our DFT code (64 atoms): 29 s on 16 vCPUs (AMD EPYC).", "rev-vdW-DF2 single point on a slab in our DFT code, with a search for lower electronic states, 3 runs (64 to 72 atoms): 20 to 362 s each on 16 vCPUs (AMD EPYC).", "r²SCAN+rVV10 single point on a slab in our DFT code, with a search for lower electronic states, 2 runs (64 to 72 atoms): 164 to 166 s each on 16 vCPUs (AMD EPYC).", "optB88-vdW single point on a slab in our DFT code, with a search for lower electronic states, 2 runs (64 to 72 atoms): 41 to 58 s each on 16 vCPUs (AMD EPYC).", "RPBE single point on a slab in our DFT code, with a search for lower electronic states, 2 runs (64 to 72 atoms): 45 to 56 s each on 16 vCPUs (AMD EPYC).", "searches for saddles and their ends with a learned potential, and not DFT (72 atoms): 9 s on one shared H100.", "rev-vdW-DF2 force constants of an adsorbate by finite differences in our DFT code, 2 runs (72 atoms): 425 to 525 s each on 16 vCPUs (AMD EPYC)."]}